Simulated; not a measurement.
{"formula": "CdNiPuO6", "space_group": "C2/c", "property": "refractive index and optical absorption", "method": {"name": "r²SCAN+U by independent particles, moved to HSE06's gap, without excitons, local fields, phonons or spin–orbit coupling", "program": "dft", "known_error": "We have no test on magnets, and in our tests on 54 other crystals with direct gaps over 1.2 eV, it missed the refractive index measured below the gap by 3% on average."}, "notes": ["Spin–orbit coupling, which is left out, splits a partly filled f shell, and may change the gap and this spectrum markedly.", "The onsets share the error of HSE06's gap. We have no test on such magnets, and in our tests on four magnetic dioxides of actinides HSE06 missed the measured gap by 0.3 eV on average.", "Coordinates of k are in the reciprocal axes of the conventional cell.", "The remaining notes are on the crystal's structure and ground state.", "A partly filled 5f shell has several states in r²SCAN, and a calculation can end in one that is up to 0.1 eV per atom above the lowest, with another gap and another ranking of the magnetic orders. An order of the 5f electrons can distort a crystal far more here than it really does: in our tests it strained a cubic one by 3.5%.", "r²SCAN puts the filled 5f levels of plutonium too high and the empty ones too low, so the real gap may be much wider than r²SCAN's, as it was by 1.5 to 2 eV in our tests of three dioxides.", "With spin–orbit coupling a gap in r²SCAN+U is usually too narrow, so it needn't be nearer the real one than the gap without.", "r²SCAN+U can choose the wrong magnetic order, or give one to a crystal that really has none."], "caution": "Some of these results are doubtful; see the notes after them.", "values": {"refractive_index_at_long_wavelengths": 2.44, "electronic_permittivity": 5.98, "refractive_index_at_589_nm": 2.67, "refractive_index_at_589_nm_by_polarisation": {"at 16° from c": 2.4, "at 18° from a": 2.7, "along b": 2.88}, "birefringence_at_long_wavelengths": 0.366, "birefringence_at_589_nm": 0.477, "abbe_number": null, "onset_of_direct_absorption_at_1_per_μm_eV": 2.49, "onset_above_band_gap_eV": 0.06, "onset_of_direct_absorption_at_10_per_μm_eV": 2.68, "direct_absorption_at_589_nm_per_μm": 0, "efficiency_of_an_ideal_solar_cell_0.5_μm_thick_by_direct_absorption_percent": 12.3}, "structure": {"cell": {"a": 5.31, "b": 8.715, "c": 9.748, "beta": 91.54}, "sites": [["Cd", "4a", 0, 0, 0], ["Ni", "4e", 0, 0.3238, 0.25], ["Pu", "4e", 0, 0.6612, 0.25], ["O", "8f", 0.134, 0.4863, 0.3615], ["O", "8f", 0.1663, 0.1846, 0.8638], ["O", "8f", 0.1669, 0.1735, 0.3564]], "relaxed_in": "r²SCAN+U (U = 2.4 eV on Ni)", "starting_structure": "a calculated one from the Alexandria database"}, "ground_state": {"method": "r²SCAN+U", "program": "dft", "energy_above_hull_meV_per_atom": 77, "magnetic_order": "antiferromagnetic"}, "notes_on_the_results": {"notes": ["Every transition is moved up by 1.51 eV, which makes the least direct gap 2.49 eV, as in HSE06. The band gap in HSE06 is 2.43 eV, and without phonons nothing is absorbed between the two.", "The transition across r²SCAN+U's least direct gap, at a point near k = (0.33, 0, −0.33), is weak: its Kane energy 2|p|²/m is 0.02 eV, as a mean over polarisations. No transition at that point up to 3.0 eV higher has a mean Kane energy of 1 eV.", "The polarisations' onsets lie close together: their spread, from where one reaches 1 per μm to where all do, is 0.04 eV.", "Up to 9 eV, the mean ε₂, smoothed by 0.1 eV, has a peak of 6.5 at 6.9 eV.", "The mean index rises by 0.3648 from 656 to 486 nm, for an Abbe number of 4.6, which doesn't count, since the crystal absorbs at or near those wavelengths.", "Sunlight (AM1.5G) offers 7.2 mA/cm² above the band gap of 2.43 eV, of which a film 500 nm thick on a mirror, with no reflection at its front, absorbs 6.3 by direct transitions. With only the radiative loss of a perfect absorber with that gap, a film's efficiency would be 12.3%. That is as uncertain as the absorption near the edge.", "The shift exceeds the gap that it corrects, so the strength of the absorption near the edge is uncertain. Where that absorption is strong, the index is uncertain too, even at long wavelengths. In a magnet one shift for all transitions is crude, and those within an ion's own shell, which colour many such crystals, are missing. With Pu, spin–orbit coupling could lower the edge by anything from almost nothing to about 1.2 eV, and no value from this spectrum is corrected for that. If p, d or f levels of Pu form a band edge, spin–orbit coupling mixes them, which can brighten a weak or forbidden transition, though not one that parity forbids. r²SCAN+U misplaces the f levels of Pu, so the transitions from or to them are unreliable.", "The remaining notes are on the crystal's structure and ground state.", "The crystal's relaxation began in space group P-31c with 18 atoms in the primitive cell, and didn't keep that symmetry.", "The ground state's moments on plutonium are the spins alone, without the orbital moments that spin–orbit coupling brings. The real moments on plutonium, and their order, may be quite different, or they may vanish."]}, "run_times": {"this_property": ["HSE06 single point with band energies, 2 runs (18 atoms, 32 k-points, bands at 5 k-points, spin-polarised): 7.9 to 8.0 min each on 16 vCPUs.", "PBEsol+U single point, 2 runs (18 atoms, 12 k-points, spin-polarised): 26 to 40 s each on 4 vCPUs (Intel Xeon).", "PBEsol+U search for the lowest filling of the orbitals (18 atoms, 12 k-points, spin-polarised, light settings): 3.0 min on 4 vCPUs (Intel Xeon).", "r²SCAN+U single point with independent-particle optics, 2 runs (18 atoms, 180 k-points, spin-polarised): 2.8 min (1 k-point for the optics, 57 empty bands) and 24 min (85 empty bands, k·p interpolation between the k-points) on 16 vCPUs (Intel Xeon).", "Together these used 12 vCPU-hours."]}}